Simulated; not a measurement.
{"formula": "MnTa4Se8", "space_group": "F-43m", "property": "magnetocrystalline anisotropy and orbital moments", "method": {"name": "r²SCAN with spin–orbit coupling, in the projected form, by second variation", "program": "dft", "known_error": "On insulators with first-row d³ or high-spin d⁵ ions in our tests, it missed the measured anisotropy by up to 0.35 meV per magnetic atom. On eight of those in the DFT code, second variation missed by up to 0.13 meV, which was half of that crystal's measured value, and gave the wrong sign for one with a tiny anisotropy. r²SCAN has no unique form for spins that can tilt. On 60 random magnets with small cells, in the DFT code but with older PAW data and coarser k-meshes, the spin–orbit part in its multicollinear form, which we trust less, differed from the projected form's by a median of 21%, and had the other sign for 6. In the projected form, second variation came within 10% of self-consistent runs for 56 of the 58 of those that had both."}, "notes": ["These values belong to the calculated collinear order, which may well not be the real one, and another order would have others.", "With so heavy an element, second variation can be a third off a self-consistent result.", "The anisotropy is for 0 K, and includes the dipolar energy. We haven't tested the orbital moments against measurements.", "The remaining notes are on the crystal's structure and ground state.", "r²SCAN can choose the wrong magnetic order, or give one to a crystal that really has none."], "caution": "The crystal's structure or ground state is in some doubt; see the notes after the results.", "structure": {"cell": {"a": 10.492}, "sites": [["Mn", "4a", 0, 0, 0], ["Ta", "16e", 0.3961, 0.3961, 0.3961], ["Se", "16e", 0.1368, 0.1368, 0.1368], ["Se", "16e", 0.634, 0.634, 0.634]], "relaxed_in": "r²SCAN", "starting_structure": "a calculated one from the Alexandria database"}, "values": {"anisotropy_constant_MJ_per_m3": -0.057, "anisotropy_energy_meV_per_magnetic_atom": -0.1, "easy_plane_at_right_angles_to": "c", "direction_is_clear_of_the_known_error": false, "orbital_moments_μB": {"spins along c": {"Mn": 0.012}, "spins along a": {"Mn": 0.013}}}, "ground_state": {"method": "r²SCAN", "program": "dft", "energy_above_hull_meV_per_atom": 55, "magnetic_order": "antiferromagnetic", "kind_of_order_is_decided_in_this_method": false}, "notes_on_the_results": {"notes": ["In the calculated order, spins are opposed in 2/3 of the Mn–Mn pairs at 7.42 Å and in none at 10.49 Å. The real crystal's pattern can be another.", "Spin–orbit coupling is added to the collinear state by second variation. In r²SCAN the spin moments within atomic spheres are Mn ±4.20 μB. Without spin–orbit coupling, and on a rough k-mesh, the gap is about 0.5 eV.", "The spins come out lying in the plane at right angles to c. Along c they cost 0.103 meV per magnetic atom more, so K = −0.057 MJ/m³. In our tests on insulators semilocal functionals have missed by as much as this K, so which direction is easiest is in some doubt. The order has less symmetry than the crystal, and this is for the domain whose spins are reversed by the shortest step along [011] and kept by that along [110].", "In meV per magnetic atom, the energy along a less that along c is made of −0.088 from spin–orbit coupling in second variation and −0.014 from the dipolar fields between the atoms (without a sample's shape). Half the change in each element's spin–orbit energy is Mn −0.001, Ta −0.042, Se −0.042. That splits what two elements cause together equally between them, and would add up to the first part if second order were exact.", "Orbital moments are means over a site's atoms, projected on orthogonalised (Löwdin) atomic orbitals, in second variation, and positive where parallel to the atom's spin.", "The dipolar part is summed over the spin density of the run without spin–orbit coupling. It leaves out each atom's field on itself, taking an atom to be all the points that lie nearest to it.", "In its projected form, r²SCAN sees the spin density only along the direction that is being tested, so a tilt of the spins away from that direction has no exchange field.", "The finest k-mesh has 256 points, with a smearing of 0.05 eV. The directions are compared by their free energies at that smearing. The PAW data and the cutoff, of 528 eV, are the defaults of the DFT code.", "The remaining notes are on the crystal's structure and ground state.", "The crystal lies 55 meV per atom above another structure of this formula, one built by analogy with a form of MnNb₄Se₈, in space group P6_3/mmc.", "The magnetic order is undecided, since the lowest states are too close to rank with confidence. The spins lie 7.4 Å or more apart and hardly couple, so they would be paramagnetic at all but the lowest temperatures.", "Without a U, the gap in r²SCAN of a compound with moments on an open d shell can be several times too narrow."]}, "run_times": {"this_property": ["r²SCAN single point (26 atoms, 32 k-points, spin-polarised): 31 s on 8 vCPUs (Intel Xeon).", "NumPy and SciPy, dipolar sum over the spin density: 15 s on 8 vCPUs (Intel Xeon).", "r²SCAN single point with force-theorem magnetic anisotropy, continued from the converged state, 2 runs (26 atoms, 32 k-points, spin-polarised): 2.4 min and 6.8 min (256-point k-mesh for the non-self-consistent bands) on 8 vCPUs (Intel Xeon).", "Together these used 80 vCPU-minutes."]}}